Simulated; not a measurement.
{"series": "The Pd–Sn system: Hall coefficients", "what_changes": "the structure, and the share of Sn where the formulas differ", "about": "These values are gathered from the members' own records, and the series may have further members that aren't given here. A pair of members is compared in the methods that have both. The methods disagree on it if two put it in opposite orders, each by more than any stated margin, and it's otherwise too close to tell if one is within that margin. Signs are counted likewise. A percentage is null where the mean size is within the margin. Agreement between methods doesn't show that they're right.", "quantities": [{"quantity": "the mean weak-field Hall coefficient at 295 K, for equal mean free paths, in 1e-10 m³/C", "methods_and_checks": ["Plane-wave PAW DFT, on perfect crystals at zero pressure, some of which may really be disordered, or stable only at another pressure or temperature. The main method is r²SCAN. Every method takes the main one's 0 K lattice. The transport is semiclassical, and the scattering isn't calculated: all states are assumed to have equal paths. The mean is a third of the Hall tensor's trace, and is negative for electrons. Our Hall coefficients missed their lab check, which was fixed beforehand for equal paths. In 15 nonmagnetic compounds at room temperature, two of them silicides and none an aluminide, the main method's differed from the measured ones by a median 59%, with one sign wrong, and 5 of 14 elements' signs were wrong too. For equal times the compounds' differed by 57%, with no sign wrong. With the phonons' own scattering they differed by 39%, with no sign wrong, in the 14 that gave a value. Most of the measurements are of films or were read off figures, and three doubtful ones were left out. Other studies of three of our worst misses, which we looked for only afterwards, differ from those used by up to tenfold and lie nearer to ours, so these figures may overstate our errors up to twofold."], "members": [{"member": "Pd3Sn (Pm-3m)", "r²SCAN": 45.7, "PBEsol": 47.3, "LAK": 30.8, "HSE06": 31.5, "r²SCAN with spin–orbit coupling": 44.0}, {"member": "Pd2Sn (Pnma)", "note": "For a field along at least one axis, the Hall coefficient's sign depends on the scattering.", "r²SCAN": -1.06, "PBEsol": -1.01, "LAK": -1.07, "HSE06": -1.1, "r²SCAN with spin–orbit coupling": -1.05}, {"member": "PdSn (Pnma)", "note": "For a field along at least one axis, the Hall coefficient's sign depends on the scattering.", "r²SCAN": -1.52, "PBEsol": -1.51, "LAK": -1.55, "HSE06": -1.58, "r²SCAN with spin–orbit coupling": -1.54}, {"member": "PdSn3 (Cmce)", "note": "In HSE06 the program warned of a possible lower state, with a gap or unpaired spins, though true metals can get that warning too. None was searched for. In r²SCAN its bands' parts of the mean Hall coefficient for equal paths nearly cancel, so unequal scattering could change even its sign.", "r²SCAN": -1.34, "PBEsol": -0.972, "LAK": -1.65, "HSE06": -1.61, "r²SCAN with spin–orbit coupling": -1.36}, {"member": "PdSn4 (Ccce)", "note": "The mean Hall coefficient's sign depends on the scattering: r²SCAN's for equal paths is the opposite of that for equal times, and so may be wrong. In r²SCAN its bands' parts of the mean Hall coefficient for equal paths nearly cancel, so unequal scattering could change even its sign.", "r²SCAN": -0.871, "PBEsol": -0.898, "LAK": -0.659, "HSE06": -0.681, "r²SCAN with spin–orbit coupling": -0.839}], "agreement": {"margin": 0.05, "all methods": {"on_each_member's_sign": {"agree": 5, "disagree": 0}, "on_each_pair's_order": {"agree": 8, "disagree": 1, "too_close_to_tell": 1}}, "PBEsol against r²SCAN": {"on_each_member's_sign": {"agree": 5, "disagree": 0}, "on_each_pair's_order": {"agree": 9, "disagree": 0, "too_close_to_tell": 1}, "mean_difference": 0.4, "mean_absolute_difference_as_percent_of_the_mean_size": 4.1, "mean_absolute_difference_in_changes_between_members_as_percent_of_their_mean_size": 3.8}, "LAK against r²SCAN": {"on_each_member's_sign": {"agree": 5, "disagree": 0}, "on_each_pair's_order": {"agree": 9, "disagree": 1}, "mean_difference": -3.01, "mean_absolute_difference_as_percent_of_the_mean_size": 30.6, "mean_absolute_difference_in_changes_between_members_as_percent_of_their_mean_size": 32.2}, "HSE06 against r²SCAN": {"on_each_member's_sign": {"agree": 5, "disagree": 0}, "on_each_pair's_order": {"agree": 9, "disagree": 0, "too_close_to_tell": 1}, "mean_difference": -2.88, "mean_absolute_difference_as_percent_of_the_mean_size": 29.2, "mean_absolute_difference_in_changes_between_members_as_percent_of_their_mean_size": 30.6}, "r²SCAN with spin–orbit coupling against r²SCAN": {"on_each_member's_sign": {"agree": 5, "disagree": 0}, "on_each_pair's_order": {"agree": 10, "disagree": 0}, "mean_difference": -0.34, "mean_absolute_difference_as_percent_of_the_mean_size": 3.5, "mean_absolute_difference_in_changes_between_members_as_percent_of_their_mean_size": 3.7}}}, {"quantity": "the mean weak-field Hall coefficient at 295 K, for equal relaxation times, in 1e-10 m³/C", "methods_and_checks": ["Plane-wave PAW DFT, on perfect crystals at zero pressure, some of which may really be disordered, or stable only at another pressure or temperature. The main method is r²SCAN. Every method takes the main one's 0 K lattice. The transport is semiclassical, and the scattering isn't calculated: all states are assumed to have equal times. The mean is a third of the Hall tensor's trace, and is negative for electrons. Our Hall coefficients missed their lab check, which was fixed beforehand for equal paths. In 15 nonmagnetic compounds at room temperature, two of them silicides and none an aluminide, the main method's differed from the measured ones by a median 59%, with one sign wrong, and 5 of 14 elements' signs were wrong too. For equal times the compounds' differed by 57%, with no sign wrong. With the phonons' own scattering they differed by 39%, with no sign wrong, in the 14 that gave a value. Most of the measurements are of films or were read off figures, and three doubtful ones were left out. Other studies of three of our worst misses, which we looked for only afterwards, differ from those used by up to tenfold and lie nearer to ours, so these figures may overstate our errors up to twofold."], "members": [{"member": "Pd3Sn (Pm-3m)", "r²SCAN": 39.1, "PBEsol": 51.2, "LAK": 25.5, "HSE06": 24.8, "r²SCAN with spin–orbit coupling": 40.6}, {"member": "Pd2Sn (Pnma)", "note": "For a field along at least one axis, the Hall coefficient's sign depends on the scattering.", "r²SCAN": -0.161, "PBEsol": -0.019, "LAK": -0.247, "HSE06": -0.164, "r²SCAN with spin–orbit coupling": -0.088}, {"member": "PdSn (Pnma)", "note": "For a field along at least one axis, the Hall coefficient's sign depends on the scattering.", "r²SCAN": -1.21, "PBEsol": -1.17, "LAK": -1.23, "HSE06": -1.38, "r²SCAN with spin–orbit coupling": -1.19}, {"member": "PdSn3 (Cmce)", "note": "In HSE06 the program warned of a possible lower state, with a gap or unpaired spins, though true metals can get that warning too. None was searched for. In r²SCAN its bands' parts of the mean Hall coefficient for equal paths nearly cancel, so unequal scattering could change even its sign.", "r²SCAN": -2.33, "PBEsol": -2.07, "LAK": -2.25, "HSE06": -2.34, "r²SCAN with spin–orbit coupling": -2.35}, {"member": "PdSn4 (Ccce)", "note": "The mean Hall coefficient's sign depends on the scattering: r²SCAN's for equal paths is the opposite of that for equal times, and so may be wrong. In r²SCAN its bands' parts of the mean Hall coefficient for equal paths nearly cancel, so unequal scattering could change even its sign.", "r²SCAN": 1.57, "PBEsol": 1.12, "LAK": 2.07, "HSE06": 1.64, "r²SCAN with spin–orbit coupling": 2.54}], "agreement": {"margin": 0.05, "all methods": {"on_each_member's_sign": {"agree": 4, "disagree": 0, "too_close_to_tell": 1}, "on_each_pair's_order": {"agree": 10, "disagree": 0}}, "PBEsol against r²SCAN": {"on_each_member's_sign": {"agree": 4, "disagree": 0, "too_close_to_tell": 1}, "on_each_pair's_order": {"agree": 10, "disagree": 0}, "mean_difference": 2.42, "mean_absolute_difference_as_percent_of_the_mean_size": 29.3, "mean_absolute_difference_in_changes_between_members_as_percent_of_their_mean_size": 29.6}, "LAK against r²SCAN": {"on_each_member's_sign": {"agree": 5, "disagree": 0}, "on_each_pair's_order": {"agree": 10, "disagree": 0}, "mean_difference": -2.63, "mean_absolute_difference_as_percent_of_the_mean_size": 32.2, "mean_absolute_difference_in_changes_between_members_as_percent_of_their_mean_size": 33.1}, "HSE06 against r²SCAN": {"on_each_member's_sign": {"agree": 5, "disagree": 0}, "on_each_pair's_order": {"agree": 10, "disagree": 0}, "mean_difference": -2.88, "mean_absolute_difference_as_percent_of_the_mean_size": 32.8, "mean_absolute_difference_in_changes_between_members_as_percent_of_their_mean_size": 33.8}, "r²SCAN with spin–orbit coupling against r²SCAN": {"on_each_member's_sign": {"agree": 5, "disagree": 0}, "on_each_pair's_order": {"agree": 10, "disagree": 0}, "mean_difference": 0.509, "mean_absolute_difference_as_percent_of_the_mean_size": 5.8, "mean_absolute_difference_in_changes_between_members_as_percent_of_their_mean_size": 4.7}}}, {"quantity": "the mean weak-field Hall coefficient at 295 K, for the phonons' own scattering, in 1e-10 m³/C", "methods_and_checks": ["Plane-wave PAW DFT, on perfect crystals at zero pressure, some of which may really be disordered, or stable only at another pressure or temperature. The main method is r²SCAN. The linearised Boltzmann equation was solved at 295 K, at each functional's own 0 K lattice and without spin–orbit coupling, with harmonic phonons and their couplings from density-functional perturbation theory. It leaves out thermal expansion, anharmonicity, defects and all other scattering. The mean is a third of the Hall tensor's trace, and is negative for electrons. Our Hall coefficients missed their lab check, which was fixed beforehand for equal paths. In 15 nonmagnetic compounds at room temperature, two of them silicides and none an aluminide, the main method's differed from the measured ones by a median 59%, with one sign wrong, and 5 of 14 elements' signs were wrong too. For equal times the compounds' differed by 57%, with no sign wrong. With the phonons' own scattering they differed by 39%, with no sign wrong, in the 14 that gave a value. Most of the measurements are of films or were read off figures, and three doubtful ones were left out. Other studies of three of our worst misses, which we looked for only afterwards, differ from those used by up to tenfold and lie nearer to ours, so these figures may overstate our errors up to twofold."], "members": [{"member": "Pd3Sn (Pm-3m)", "r²SCAN": 59.7, "PBEsol": 30.1, "RPBE": 89.5}, {"member": "PdSn (Pnma)", "r²SCAN": -1.68}]}, {"quantity": "the transverse magnetoresistance at 295 K, in 10 T and for a path of 10 nm, in %", "methods_and_checks": ["Plane-wave PAW DFT, on perfect crystals at zero pressure, some of which may really be disordered, or stable only at another pressure or temperature. The main method is r²SCAN. Every method takes the main one's 0 K lattice. The transport is semiclassical, and the scattering isn't calculated: all states are assumed to have equal paths. It's a mean over three axes at right angles, and has no lab check."], "members": [{"member": "Pd3Sn (Pm-3m)", "r²SCAN": 2.8, "PBEsol": 3.2, "LAK": 2.2, "HSE06": 2.3, "r²SCAN with spin–orbit coupling": 2.3}, {"member": "Pd2Sn (Pnma)", "r²SCAN": 2.1, "PBEsol": 2.0, "LAK": 2.1, "HSE06": 2.0, "r²SCAN with spin–orbit coupling": 2.9}, {"member": "PdSn (Pnma)", "r²SCAN": 1.6, "PBEsol": 1.6, "LAK": 1.6, "HSE06": 1.6, "r²SCAN with spin–orbit coupling": 1.8}, {"member": "PdSn3 (Cmce)", "note": "In HSE06 the program warned of a possible lower state, with a gap or unpaired spins, though true metals can get that warning too. None was searched for.", "r²SCAN": 5.2, "PBEsol": 5.6, "LAK": 4.8, "HSE06": 5.0, "r²SCAN with spin–orbit coupling": 4.9}, {"member": "PdSn4 (Ccce)", "r²SCAN": 6.1, "PBEsol": 6.2, "LAK": 6.0, "HSE06": 6.2, "r²SCAN with spin–orbit coupling": 5.5}], "agreement": {"margin": 0.01, "all methods": {"on_each_member's_sign": {"agree": 5, "disagree": 0}, "on_each_pair's_order": {"agree": 9, "disagree": 1}}, "PBEsol against r²SCAN": {"on_each_member's_sign": {"agree": 5, "disagree": 0}, "on_each_pair's_order": {"agree": 10, "disagree": 0}, "mean_difference": 0.16, "mean_absolute_difference_as_percent_of_the_mean_size": 5.6, "mean_absolute_difference_in_changes_between_members_as_percent_of_their_mean_size": 11.6}, "LAK against r²SCAN": {"on_each_member's_sign": {"agree": 5, "disagree": 0}, "on_each_pair's_order": {"agree": 10, "disagree": 0}, "mean_difference": -0.22, "mean_absolute_difference_as_percent_of_the_mean_size": 6.2, "mean_absolute_difference_in_changes_between_members_as_percent_of_their_mean_size": 13.2}, "HSE06 against r²SCAN": {"on_each_member's_sign": {"agree": 5, "disagree": 0}, "on_each_pair's_order": {"agree": 10, "disagree": 0}, "mean_difference": -0.14, "mean_absolute_difference_as_percent_of_the_mean_size": 5.1, "mean_absolute_difference_in_changes_between_members_as_percent_of_their_mean_size": 11.6}, "r²SCAN with spin–orbit coupling against r²SCAN": {"on_each_member's_sign": {"agree": 5, "disagree": 0}, "on_each_pair's_order": {"agree": 9, "disagree": 1}, "mean_difference": -0.08, "mean_absolute_difference_as_percent_of_the_mean_size": 13.5, "mean_absolute_difference_in_changes_between_members_as_percent_of_their_mean_size": 28.9}}}]}